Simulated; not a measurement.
{"formula": "LaNiC2", "space_group": "Amm2", "property": "surface energy and work function", "of": {"face": "(1 0 0)", "terminations": ["NiC2, with La at 2.01 Å beneath it as cut", "La, with NiC2 at 2.01 Å beneath it as cut"]}, "method": {"name": "r²SCAN on a slab", "program": "dft", "known_error": "In our r²SCAN tests, work functions were 0.2 eV too low on average and up to 0.7 (37 faces of 16 crystals), and five elements' mean surface energies within 21% of measurement; compounds' are untested."}, "notes": ["Those differ slightly, which adds to the error of any difference between the runs, and can by itself fail a check.", "The slab has no spin, so any moment that Ni would take up at the face is left out.", "The surface stress is rough: in our test on one face of a metal, it went from 0.8 to 1.9 N/m with the mesh and the thickness.", "The cut breaks 28.8 La–C (2.81 to 2.83 Å) and 21.6 La–Ni (3.10 to 3.11 Å) bonds per nm², for the two new faces together.", "The slab's two sides differ, so its energy and stress are their means, and any pair of numbers is in the order of the terminations.", "The slab is bare and stoichiometric. A learned potential (PET-OMat) chose its cut and starting positions, from which r²SCAN relaxed it, with its middle held. A reconstruction may have been missed, and no other thickness was tried."], "values": {"mean_surface_energy_J_per_m2": 1.59, "work_function_eV": [5.3, 3.24], "mean_tensile_surface_stress_averaged_over_directions_N_per_m": 0.8, "outer_atoms_move_out_from_slab_middle_A": [{"Ni": -0.12, "C": -0.12}, {"La": -0.11}]}, "structure": {"cell": {"a": 4.012, "b": 4.535, "c": 6.115}, "sites": [["La", "2a", 0, 0, 0], ["Ni", "2b", 0.5, 0, 0.389], ["C", "4e", 0.5, 0.1495, 0.6986]], "relaxed_in": "r²SCAN", "starting_structure": "a calculated one from the Materials Project", "slab": {"atoms": 16, "thickness_A": 16.0, "surface_cell": {"a": 3.81, "b": 3.81, "gamma": 106.9}}}, "ground_state": {"method": "r²SCAN", "program": "dft", "energy_above_hull_meV_per_atom": 0, "magnetic_order": "none"}, "notes_on_the_results": {"notes": ["Another cut of this face gives 1.55 J/m²."]}, "run_times": {"this_property": ["The learned potential PET-OMat, first guess at the structure, which DFT may not use (4 atoms): 11 s on 4 vCPUs (AMD EPYC).", "The learned potential PET-OMat, screening and relaxations of candidate slabs, 3 runs (at most 112 atoms): from 43 s (1 face) to 1.9 min (12 faces) on 16 vCPUs, summing to 3.4 min.", "r²SCAN relaxation in a fixed cell, 5 runs (cell with vacuum): from 29 s (16 atoms, 90 k-points, 6 steps) to 2.1 min (32 atoms, 50 k-points, 8 steps) on 16 vCPUs (AMD EPYC), summing to 5.8 min.", "r²SCAN single point, 6 runs: from 17 s (8 atoms, 1,836 k-points) to 79 s (24 atoms, 150 k-points, cell with vacuum) on 16 vCPUs (AMD EPYC), summing to 4.3 min.", "r²SCAN single point, 3 runs (4 atoms): from 16 s (3,825 k-points) to 67 s (3,750 k-points) on 4 vCPUs (AMD EPYC), summing to 1.8 min.", "r²SCAN single point (32 atoms, 108 k-points, cell with vacuum): 2.0 min on 16 vCPUs (AMD EPYC).", "Together these used 4.3 vCPU-hours.", "These runs were for 5 cuts of its faces together."]}}